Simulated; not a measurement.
{"formula": "CaZrO3", "space_group": "Pnma", "property": "point defect", "of": {"defect": "Nb on Zr's site"}, "method": {"name": "r²SCAN supercell at one k-point, searched from several starting structures in PBEsol, relaxed in VASP, given its energies by single points in our DFT code, corrected for its size, and set against HSE06's band edges, with VASP's changes of energy in a larger supercell of 200 atoms", "program": "VASP 6.6.1 for the supercells' structures, with our DFT code for their energies, our DFT code for the band edges and the permittivity, our DFT code for the search for higher spins, and pydefect 0.10.1 for the correction", "known_error": "Twenty donors' levels were 0.15 eV from measured ones on average, but the seven deeper than 0.1 eV were 0.4 off and the worst 1.4; formation energies were 0.5 eV off for Schottky and Frenkel pairs, nearly all in halides, and a like calculation of neutral oxygen vacancies was 0.8 eV off; those tests had no larger supercell. All those tests but the oxygen vacancies' had VASP's energies for the supercells, and not our DFT code's. For those energies the cells weren't relaxed again in our DFT code, which would usually change the energies only slightly. A capture's relaxation and emission peak are more sensitive to that."}, "notes": ["Charges from +1 to −3 were calculated, in a supercell of 80 atoms whose images lie 11.2 Å apart. There, at one mean-value k-point, away from Γ, VASP relaxed 25 defect structures with PBEsol, and then, with r²SCAN, the best at each charge that the defect held. A relaxation stops, often at its first step in the second functional, once it is predicted to gain under 4 meV more in the first or 8 meV in the second, and that gain is counted. One that runs out of steps may have up to 50 meV left. The size correction (after Kumagai and Oba) uses a static permittivity of 29 to 53 by axis.", "The remaining notes are on the crystal's structure and ground state.", "The gap in r²SCAN is typically 20 to 30% too narrow, by our tests."], "caution": "Some of these results are doubtful; see the notes after them.", "structure": {"cell": {"a": 5.771, "b": 8.013, "c": 5.579}, "sites": [["Ca", "4c", 0.0516, 0.25, 0.4862], ["Zr", "4a", 0, 0, 0], ["O", "4c", 0.4583, 0.25, 0.6078], ["O", "8d", 0.2002, 0.5573, 0.6975]], "relaxed_in": "r²SCAN", "starting_structure": "a measured one from the Crystallography Open Database"}, "values": {"host_band_gap_eV": 5.64, "stable_charges": [1, 0, -1, -2], "further_charges_may_be_stable": true, "transition_levels": [{"charges": "+1/0", "above_valence_band_eV": 4.61, "below_conduction_band_eV": 1.03}, {"charges": "0/-1", "above_valence_band_eV": 4.92, "below_conduction_band_eV": 0.72}, {"charges": "-1/-2", "above_valence_band_eV": 5.38, "below_conduction_band_eV": 0.26}], "formation_energy_with_fermi_level_at_valence_band_top_eV": {"+1": -3.97, "0": 0.64, "-1": 5.56, "-2": 10.94}, "formation_energy_with_fermi_level_in_mid_gap_eV": -1.15, "growth_for_these_energies": {"favours_the_defect": "most", "chemical_potentials_from_elements_at_0_K_eV": {"Nb": -0.9, "Zr": -3.27}, "in_equilibrium_with": ["solid Ca₂Nb₂O₇ from the Materials Project", "solid CaNb₂O₄ from the Materials Project", "solid Ca₄Nb₂O₉ from the Materials Project"]}, "unpaired_electrons": {"+1": 0, "0": 1, "-1": 2, "-2": 3}, "capture_of_a_carrier": {"charge_before": 0, "captures": "hole", "zero_phonon_line_eV": 4.61, "relaxation_energy_eV": 1.02, "mean_phonon_energy_meV": 83, "huang_rhys_factor": null, "classical_barrier_to_nonradiative_capture_eV": null, "emission_peak_if_radiative_eV": 3.59, "emission_width_at_300_K_eV": 0.71}}, "ground_state": {"method": "r²SCAN", "program": "our DFT code", "energy_above_hull_meV_per_atom": 0, "magnetic_order": "none"}, "notes_on_the_results": {"notes": ["Aligned by the mean electrostatic potential, HSE06's valence-band top lies 0.73 eV below r²SCAN's, and its conduction-band bottom 0.34 eV above r²SCAN's, whose gap is 4.57 eV with the supercell's settings. Unless it is said below, a deep level stays put while those edges move, so its depth changes by that edge's shift.", "The formation energies and levels are from single points in our DFT code with r²SCAN, at the same k-point, on the structures that VASP relaxed: the perfect cell's and the defect's at charges of +1, 0, −1, −2 and −3. The elements' energies are our DFT code's too, as the chemical potentials are. The structures, the spins, the orbitals that decide which states count, the changes in the larger supercell and the relaxation that follows a capture are VASP's. So are r²SCAN's own gap and band edges above, and the energy by which the perfect crystal traps a carrier, which therefore compares only roughly with the energies here.", "With r²SCAN, VASP also relaxed the states that are stable or nearly so in a larger supercell, of 200 atoms whose images lie 14.9 Å apart, and corrected them likewise. That changed their energies by 0.00 eV at +1, 0.00 eV at 0, −0.01 eV at −1 and −0.07 eV at −2. The results include those changes, while the structures, the relaxation that follows a capture and any other state's energy are the first cell's. Counting from the valence-band top, the first cell alone gave (+1/0) at 4.61 eV; (0/−1) at 4.93 eV; (−1/−2) at 5.44 eV.", "At a charge of +1, it has 6 O at 2.02 Å, where Zr had 6 O at 2.10 Å. At a charge of 0, with one unpaired electron and 82% of the atoms' spin on one Nb, it has 6 O at 2.04 to 2.11 Å, where Zr had 6 O at 2.10 Å. At a charge of −1, with two unpaired electrons and 83% of the atoms' spin on one Nb, it has 6 O at 2.12 to 2.15 Å, where Zr had 6 O at 2.10 Å. At a charge of −2, with three unpaired electrons and 77% of the atoms' spin on one Nb, it has 6 O at 2.17 Å, where Zr had 6 O at 2.10 Å.", "Where a closed shell's last filled and first empty orbitals lay close in energy and were at least partly localised, our DFT code relaxed it in r²SCAN both without spin and as a triplet, in the first supercell. For the charge of −3, where they lay 0.15 eV apart, the triplet puts an electron into the conduction band, and so isn't counted as a state of the defect; its total energy is 0.66 eV lower than the closed shell's. With the true, wider gap the defect might hold such a triplet, so the spin at −3 is unsure in r²SCAN. The spins' order may differ in the larger supercell, where they weren't compared. No state with opposed spins and no net moment was sought.", "For the charge of −3 the higher spin is passed over only for how its spread carriers are counted. With the true, wider gap the defect might hold them otherwise than in r²SCAN, and that spin might then be the lower. So the energy at a charge of −3 turns on that, and isn't settled.", "At a charge of 0 the defect can capture a hole from the valence-band top, which frees 4.61 eV. The atoms then move, by 1.2 amu^½ Å in mass-weighted distance, and give 1.02 eV to phonons, so the emission peaks at 3.59 eV. Of that relaxation, 0.40 eV is the correction for the cell's size, mostly for the ions' polarisation beyond it. The motion and its forces are only those within the cell. By the forces that set off that motion, the phonons' mean energy is 83 meV. That makes the band 0.68 eV wide at half its height in the cold, and 0.71 eV at 300 K. The classical barrier to capture and the Huang–Rhys factor are too sensitive to the small forces that were left on the initial structure to be given. Any error in HSE06's gap passes into these energies. Stiff modes rule the phonons' mean energy, so a Huang–Rhys factor made from it would be a lower bound. The hole is taken from its band's edge, though by this method it first traps itself in this crystal, by 0.69 eV, which would lower the zero-phonon line by as much. In our tests in GaN, this method's emission peaks were 0.15 to 0.9 eV too low.", "Where Nb has a partly filled d or f shell, its levels are less sure, since r²SCAN misplaces such a shell. That near the conduction-band bottom, and at so high a charge, (−1/−2) may not lie in the gap at all, given the error of the correction for the cell's size.", "These numbers aren't settled, and are only for information. With the Fermi level at the valence-band top, the formation energy came out at 17.32 eV at a charge of −3.", "O₂ is taken as no richer than at 1000 K and 1 bar, and all else is at 0 K. With the Fermi level less than 3.97 eV above the valence-band top, or less than 0.17 eV below the conduction-band bottom, its energy is below zero, so it would form until it had pushed the Fermi level back.", "The level (−1/−2) lies inside r²SCAN's own conduction band, and would leave the gap if it moved with that edge to HSE06's. Each charge's spin was chosen in PBEsol, unless a triplet was run as above, and at a k-point that splits degenerate levels, so a higher one may be the true one. Only the nearest neighbours are listed, so longer bonds may be left out. HSE06 often makes so wide a gap too narrow, by a few tenths of an eV or, in the widest, by over 2 eV, so levels may lie further from one edge or both than is given, and one just inside the true gap may be missed. The edges' error also passes into the formation energies of charged states, and of those with a shallow or localised carrier.", "The remaining notes are on the crystal's structure and ground state.", "Learned potentials relaxed some other structures of this formula and put them higher, and DFT didn't calculate them, so one may still be lower."]}, "run_times": {"this_property": ["Our DFT code, r²SCAN single point, 7 runs: from 9 s (20 atoms, 36 k-points) to 36 s (80 atoms, 1 k-point, spin-polarised) on 4 vCPUs (Intel Xeon), summing to 2.8 min.", "Our DFT code, HSE06 single point with band energies (20 atoms, 24 k-points, bands at 5 k-points): 79 s on 16 vCPUs (Intel Xeon).", "Our DFT code, r²SCAN single point with band energies (20 atoms, 90 k-points, bands at 4 k-points): 9 s on 4 vCPUs (AMD EPYC 9R45).", "Our DFT code, r²SCAN DFPT Γ-point phonons, permittivity and Born charges with their ground state (20 atoms, 36 k-points, further k-points of its own for the field's response): 32 s on 16 vCPUs (AMD EPYC).", "pydefect, finite-size charge corrections, 33 runs: 2 to 4 s each on 4 vCPUs, summing to 84 s.", "Our DFT code, r²SCAN relaxation of a supercell's atoms, to compare its spins, 2 runs (80 atoms, 1 k-point): 2.7 min (2 steps) and 10 min (spin-polarised, 5 steps) on 4 vCPUs (Intel Xeon).", "Its runs, timed or not, include those on the perfect crystal, and any on an element, but not those behind its hull of competing phases."]}}